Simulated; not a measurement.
{"formula": "Ti4Mo2Al3", "space_group": "C2/m", "property": "relaxed structure and formation energy", "method": {"name": "r²SCAN", "program": "dft", "known_error": "On alloys and other crystals with few anions or none in our tests, it missed measured formation enthalpies by 0.05 eV per atom and volumes by 1.5% on average. Its competing phases and elements may have used any of our builds. Put on one zero, their energies agreed within 0.13 meV per atom in nine of ten, but about one magnetic run in fifty ended in another state."}, "notes": ["A learned potential took the relaxation's first steps, and DFT finished it. No distortion of lower symmetry was looked for, except any that an order of spins or orbitals brings, so the crystal may be unstable against one.", "The hull is built from a list of measured and predicted phases of these elements, in the same method. Most of those were relaxed by a learned potential and then loosely by DFT, which in a few left the potential's cell as it was.", "In our tests the cohesive energies of 22 transition metals missed by 0.4 eV per atom on average, and a compound carries its elements' errors in proportion.", "The states at the Fermi level are averaged over about 0.1 eV.", "A label such as Ti1 counts that element's sites, in the structure's order.", "The formation energy is relative to ω-Ti (lower in r²SCAN than its usual form), bcc Mo and fcc Al.", "Our list of phases has no other structure of this formula, so none was compared."], "values": {"formation_energy_eV_per_atom": -0.285, "energy_above_hull_meV_per_atom": 117, "cohesive_energy_eV_per_atom": 4.82, "band_gap_eV": 0.0, "states_at_fermi_level_per_eV_per_atom": 0.82, "unenhanced_sommerfeld_coefficient_mJ_per_K2_per_mol_of_atoms": 1.94, "density_g_per_cm3": 5.36, "volume_Å3_per_atom": 15.97, "magnetic_order": "none", "dimensions_of_bonding": 3, "is_polar": false, "nearest_neighbours_Å": {"Ti–Mo": 2.56, "Mo–Al": 2.73}, "neighbours": {"Ti1": "3 Mo (2 at 2.56 and 1 at 3.26 Å), 6 Al at 2.79 to 2.97 Å and 5 Ti (2 at 2.84, 1 at 3.27 and 2 at 3.35 Å)", "Ti2": "4 Mo (2 at 2.58, 1 at 3.23 and 1 at 3.28 Å), 6 Ti (4 at 2.84 and 2 at 3.35 Å) and 4 Al (2 at 2.85, 1 at 2.88 and 1 at 3.03 Å)", "Mo": "7 Ti (4 at 2.56 to 2.58 and 3 at 3.23 to 3.28 Å), 5 Al (2 at 2.73, 2 at 2.84 and 1 at 3.04 Å) and 2 Mo at 3.35 Å", "Al1": "4 Mo at 2.84 Å and 8 Ti (4 at 2.85, 2 at 2.95 and 2 at 3.03 Å)", "Al2": "3 Mo (2 at 2.73 and 1 at 3.04 Å), 3 Al (2 at 2.76 and 1 at 3.13 Å) and 6 Ti at 2.79 to 2.97 Å"}, "lowest_mixture_of_other_formulas": [{"formula": "Ti3MoAl2", "space_group": "P-3m1", "share_of_atoms": 0.872, "formation_energy_eV_per_atom": -0.417, "structure_is_from": "our own calculations"}, {"formula": "Mo3Al", "space_group": "Pm-3n", "share_of_atoms": 0.103, "formation_energy_eV_per_atom": -0.257, "structure_is_from": "the Materials Project"}, {"formula": "TiAl2", "space_group": "I4_1/amd", "share_of_atoms": 0.026, "formation_energy_eV_per_atom": -0.471, "structure_is_from": "the Materials Project"}], "energy_above_that_mixture_meV_per_atom": 117}, "structure": {"cell": {"a": 9.738, "b": 3.35, "c": 9.139, "beta": 105.4}, "sites": [["Ti", "4i", 0.018, 0, 0.3274], ["Ti", "4i", 0.321, 0, 0.1224], ["Mo", "4i", 0.3292, 0, 0.7716], ["Al", "2a", 0, 0, 0], ["Al", "4i", 0.3337, 0, 0.4404]], "relaxed_in": "r²SCAN", "before_relaxation": {"source": "a calculated one from the Alexandria database", "space_group": "C2/m", "cell": {"a": 9.798, "b": 3.358, "c": 9.152, "beta": 105.51}, "sites": [["Ti", "4i", 0.0169, 0, 0.3277], ["Ti", "4i", 0.3216, 0, 0.1224], ["Mo", "4i", 0.3298, 0, 0.772], ["Al", "2a", 0, 0, 0], ["Al", "4i", 0.3333, 0, 0.4403]]}}, "notes_on_the_results": {"notes": ["No lower state came from starting with parallel or opposed spins."]}, "run_times": {"relaxation_and_ground_state": ["The learned potential PET-MAD, first guess at the structure, which DFT may not use (9 atoms): 19 s on 4 vCPUs (AMD EPYC).", "r²SCAN single point, 16 runs (9 atoms): from 12 s (225 k-points, light settings) to 58 s (225 k-points, spin-polarised, light settings) on 4 vCPUs (Intel Xeon), summing to 9.8 min.", "r²SCAN single point, 3 runs: from 17 s (18 atoms, 144 k-points, spin-polarised, light settings) to 20 s (18 atoms, 120 k-points, spin-polarised, light settings) on 16 vCPUs, summing to 57 s.", "r²SCAN relaxation (9 atoms, 288 k-points, 7 steps): 17 s on 16 vCPUs (Intel Xeon).", "r²SCAN single point with band energies (9 atoms, 400 k-points, bands at 390 k-points): 8 s on 16 vCPUs (AMD EPYC).", "Together these used 62 vCPU-minutes."]}}